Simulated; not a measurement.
{"formula": "NiAuZn6", "space_group": "P4/mmm", "property": "optical response and colour of a metal", "method": {"name": "r²SCAN", "program": "dft", "known_error": "In our tests on 21 metals, its reflectance near 633 nm missed the measured one by 4 percentage points in the median, but by 19 to 28 in copper, TiN and AuAl₂, and in an earlier test by 38 in VN."}, "notes": ["The spectrum is that of independent particles, without local fields or spin–orbit coupling. The free electrons' damping isn't calculated, but taken as 0.1 eV. The transitions between bands are smeared by 0.1 eV, and their lifetimes, which would smooth peaks and dips, are left out.", "A reflectance is a flat surface's at normal incidence, and the colour is that of its mirror reflection in daylight. They and ε are means over polarisations. The film is free-standing and has that mean ε, and the sunlight is AM1.5G. The sphere is far smaller than the wavelength, and a value for a range is a mean over photon energy.", "The lowest plasmon is taken as the first energy at which ε₁ rises through zero with an ε₂ under 2, or under 5 if that zero is sharp. The strongest peak of energy loss can lie far higher. Over 8 eV ε₁ often grazes zero, so the plasmon can be many eV wide, and another zero could have counted. Its energy hasn't been tested against measurement."], "structure": {"cell": {"a": 3.791, "c": 7.625}, "sites": [["Ni", "1a", 0, 0, 0], ["Au", "1b", 0, 0, 0.5], ["Zn", "1c", 0.5, 0.5, 0], ["Zn", "1d", 0.5, 0.5, 0.5], ["Zn", "4i", 0, 0.5, 0.2325]], "relaxed_in": "r²SCAN", "starting_structure": "a calculated one from the Alexandria database"}, "values": {"unscreened_plasma_energy_of_free_electrons_eV": 7.75, "least_unscreened_plasma_energy_over_polarisations_eV": 7.03, "polarisation_of_plasmon_and_onset": "across c", "lowest_plasmon_eV": 13.3, "interband_onset_eV": null, "reflectance_percent": {"450 nm": 64, "550 nm": 68, "633 nm": 68, "650 nm": 69}, "permittivity_at_633_nm": {"ε1": -13, "ε2": 21}, "interband_ε2": {"0.5 eV": 67, "0.75 eV": 17, "1 eV": 9.0, "1.25 eV": 13, "1.5 eV": 20, "2 eV": 20, "3 eV": 11, "5 eV": 4.8}, "plasmonic_quality_−ε1/ε2_at_633_nm": 0.62, "colour_CIELAB": {"L*": 86, "a*": 0, "b*": 3, "C*": 3}, "sunlight_absorbed_by_an_opaque_piece_percent": 25, "daylight_through_a_10_nm_film_percent": 21, "width_of_hyperbolic_range_eV": 0.0, "absorption_of_a_small_sphere_in_water_um2_per_um3": {"400 to 700 nm": 15, "700 to 1350 nm": 3.4}, "mean_interband_ε2_from_800_to_2500_nm": 19}, "ground_state": {"method": "r²SCAN", "program": "dft", "energy_above_hull_meV_per_atom": 49, "magnetic_order": "none"}, "notes_on_the_results": {"notes": ["The free electrons' plasma energy is 7.75 eV (8.1 across c and 7.0 along c). The plasmon is given for light polarised across c, where the crystal conducts best. With the transitions between bands, the lowest plasmon lies at 13.30 eV, where that polarisation's ε₁ rises through zero and ε₂, with the free electrons' part, is 1.2.", "Up to 8 eV, the mean ε₂ of the transitions between bands has a local peak of 22 at 1.7 eV. For light polarised across c, the ε₂ of the transitions between bands is already over 1 at 0.3 eV, the lowest energy that is looked at, so no onset is given. A clear window, in which it stays under 1 just above the plasmon, is looked for only where the plasmon lies under 5 eV.", "At 633 nm, depending on the polarisation, it reflects 68% across c and 70% along c, a contrast of 2 points.", "The absorption of a small sphere of it in water has no strong, clear peak between 0.5 and 5 eV, but rises to 96 μm² per μm³ by 5 eV. The sphere's plasmon needs ε₁ near −3.5 and a small ε₂."]}, "run_times": {"this_property": ["r²SCAN single point with independent-particle optics (8 atoms, 512 k-points, 96 bands, k·p interpolation between the k-points): 90 s on 4 vCPUs (AMD EPYC)."]}}